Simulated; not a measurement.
{"formula": "SrHgAs2O7", "space_group": "P-1", "property": "spin–orbit splittings at the band edges", "method": {"name": "r²SCAN with spin–orbit coupling", "program": "dft", "known_error": "In our tests on 11 semiconductors with no atom heavier than tellurium, r²SCAN's split-off energies were typically 5% under the measured ones (in Carrier and Wei, arXiv:cond-mat/0403409), while its gaps are usually too narrow, and its spin splittings have had only one test against measurement (Sakano et al., arXiv:1205.3005)."}, "notes": ["The bands, and so the gap, were made self-consistent with spin–orbit coupling, with no atom moved.", "The crystal has an inversion, which with time reversal keeps every level twofold, so no band's spins are split.", "Coordinates of k are in the reciprocal axes of the conventional cell.", "The remaining notes are on the crystal's structure and ground state.", "The gap in r²SCAN is typically 20 to 30% too narrow, by our tests."], "structure": {"cell": {"a": 5.822, "b": 7.292, "c": 7.545, "alpha": 101.49, "beta": 89.76, "gamma": 98.96}, "sites": [["Sr", "2i", 0.1826, 0.2719, 0.4383], ["Hg", "2i", 0.189, 0.1736, 0.9066], ["As", "2i", 0.2912, 0.6678, 0.8792], ["As", "2i", 0.3152, 0.7755, 0.3174], ["O", "2i", 0.0859, 0.8065, 0.8655], ["O", "2i", 0.1089, 0.9141, 0.3235], ["O", "2i", 0.2192, 0.4488, 0.7621], ["O", "2i", 0.2583, 0.6308, 0.4622], ["O", "2i", 0.2896, 0.6237, 0.1011], ["O", "2i", 0.4107, 0.1085, 0.6588], ["O", "2i", 0.4399, 0.2239, 0.153]], "relaxed_in": "r²SCAN", "starting_structure": "a calculated one from the Materials Project"}, "values": {"r²SCAN_gap_without_the_coupling_eV": 2.11, "r²SCAN_gap_with_the_coupling_eV": 2.06, "valence_top_at": "near k = (0, 0.33, 0.42)", "conduction_bottom_at": "Γ", "valence_spin_splitting_meV": 0, "valence_spin_splitting_coefficient_α_eV_Å": 0, "conduction_spin_splitting_meV": 0, "conduction_spin_splitting_coefficient_α_eV_Å": 0}, "ground_state": {"method": "r²SCAN", "program": "dft", "energy_above_hull_meV_per_atom": 0, "magnetic_order": "none"}, "notes_on_the_results": {"notes": ["Without the coupling, neither edge is a threefold level that lies clear of the other bands, so no split-off energy is given."]}, "run_times": {"this_property": ["r²SCAN+SOC single point with band energies (22 atoms, 36 k-points, with a search for the band edges over many further k-points): 27 s on 16 vCPUs (AMD EPYC)."]}}